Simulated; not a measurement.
{"formula": "Mg4V2O9", "space_group": "P-3c1", "property": "Seebeck coefficient against doping and temperature", "of": {"carriers": "electrons"}, "method": {"name": "Boltzmann equation at a constant relaxation time, on r²SCAN's bands with spin–orbit coupling", "program": "The DFT code and BoltzTraP2 26.3.1", "known_error": "In our only tests with gaps over 1 eV in r²SCAN, on three oxides and TiCoSb, whose gaps reach 2.2 eV, it fell short of all 14 measured coefficients, typically by a third. Our checks add no k-points between the lines that a note describes, so a value can occasionally be off by several times what they show, above all where many bands cross near an edge, as in a supercell."}, "notes": ["Each mass is that of one parabolic band with as many electrons and the same conductivity or Seebeck coefficient.", "The values without an axis are for grains of all orientations side by side.", "While one sign of carrier conducts, the coefficient depends on how the relaxation time changes with energy, and not on its length. The second set of values has scattering in proportion to the density of states, which in doped crystals missed measurements by more, nearly always falling short, and sometimes had the wrong sign.", "Doping only moves the Fermi level in the static crystal's bands, which is crude at 10²¹ per cm³. Phonon drag and polarons are left out, and whether the crystal can be so doped or so heated isn't calculated.", "The remaining notes are on the crystal's structure and ground state.", "In our tests on thirteen oxides of pentavalent V, the gap in r²SCAN was from 13% narrower than the measured one to 30% wider, and more often wider."], "caution": "Some of these results are doubtful; see the notes after them.", "structure": {"cell": {"a": 5.027, "c": 13.582}, "sites": [["Mg", "4d", "1/3", "2/3", 0.0201], ["Mg", "4d", "1/3", "2/3", 0.3073], ["V", "4c", 0, 0, 0.1448], ["O", "6f", 0.2824, 0, 0.25], ["O", "12g", 0.0303, 0.3304, 0.9133]], "relaxed_in": "r²SCAN", "starting_structure": "a calculated one from the Alexandria database"}, "values": {"net_doping_per_cm3": [1e+18, 1e+19, 1e+20, 1e+21], "seebeck_coefficient_microvolt_per_K": {"300 K": [-783, -585, -387, -192], "600 K": [-845, -647, -449, -251], "900 K": [-880, -682, -484, -285]}, "seebeck_coefficient_with_scattering_by_density_of_states_microvolt_per_K": {"300 K": [-740, -541, -344, -153], "600 K": [-816, -618, -419, -223], "900 K": [-859, -660, -462, -265]}, "seebeck_coefficient_by_axis_microvolt_per_K": {"a": {"300 K": [-781, -582, -384, -189], "600 K": [-842, -644, -445, -247], "900 K": [-880, -681, -483, -285]}, "c": {"300 K": [-784, -586, -388, -193], "600 K": [-847, -649, -450, -253], "900 K": [-881, -682, -484, -286]}}, "conductivity_over_relaxation_time_1e18_per_ohm_m_s": {"300 K": [0.0051, 0.051, 0.5, 4.7], "600 K": [0.0033, 0.033, 0.33, 3.2], "900 K": [0.0024, 0.024, 0.24, 2.3]}, "conductivity_over_relaxation_time_by_axis_1e18_per_ohm_m_s": {"a": {"300 K": [0.0025, 0.025, 0.25, 2.3], "600 K": [0.0016, 0.016, 0.16, 1.5], "900 K": [0.0012, 0.012, 0.12, 1.1]}, "c": {"300 K": [0.01, 0.1, 1.0, 9.5], "600 K": [0.0068, 0.068, 0.67, 6.4], "900 K": [0.005, 0.05, 0.5, 4.8]}}, "fermi_level_above_the_conduction_band_bottom_eV": {"300 K": [-0.18, -0.12, -0.06, 0.01], "600 K": [-0.41, -0.29, -0.17, -0.05], "900 K": [-0.67, -0.49, -0.31, -0.13]}, "conductivity_mass_in_electron_masses": {"300 K": [5.6, 5.6, 5.6, 6.0], "600 K": [8.4, 8.4, 8.5, 8.9], "900 K": [12, 12, 12, 12]}, "seebeck_mass_in_electron_masses": {"300 K": [9.4, 9.4, 9.4, 8.9], "600 K": [7.6, 7.6, 7.6, 7.4], "900 K": [6.7, 6.7, 6.6, 6.5]}, "highest_power_factor_over_relaxation_time_1e10_W_per_m_K2_s": {"300 K": 17, "600 K": 20, "900 K": 19}, "doping_at_that_power_factor_per_cm3": {"300 K": 1e+21, "600 K": 1e+21, "900 K": 1e+21}, "seebeck_coefficient_at_that_power_factor_microvolt_per_K": {"300 K": -192, "600 K": -251, "900 K": -285}, "gap_of_these_bands_eV": 2.31}, "ground_state": {"method": "r²SCAN", "program": "dft", "energy_above_hull_meV_per_atom": 70, "magnetic_order": "none"}, "notes_on_the_results": {"notes": ["The electrons are so heavy that they may hop rather than move in bands, which the calculation assumes.", "The bands have a gap of 2.31 eV, against a gap of 2.33 eV without spin–orbit coupling.", "The sums count the calculated bands' states within 1.2 eV of the band edges, with BoltzTraP2's limit on the Fermi function's argument (fd._FD_XMAX) set to 60. For the second set, our script finds the mean squared velocity at each energy in bins of 0.005 meV, on up to eight randomly shifted k-meshes.", "BoltzTraP2 interpolated the bands from 597 k-points that symmetry leaves distinct, and misses further points near the edges by about 1 meV. The crystal's lattice planes lie up to 13.6 Å apart, so each k-point near a band edge was put on a line of 16 across the zone, at right angles to those planes. As a check, the sums were repeated with lines of half as many, and with a Fourier series that is smoother from one line to the next, each time with other random shifts. That changes the given tables of Seebeck coefficients and conductivities by 5% or less, with a coefficient's size taken as at least 86 μV/K and at most 500.", "The highest power factor is sought among the dopings of 10¹⁷ to 10²¹ per cm³ that give the coefficient the carriers' own sign, and leave the Fermi level within 0.5 eV of the gap. At 300, 600 and 900 K it is still rising at one of those limits."]}, "run_times": {"this_property": ["r²SCAN+SOC single point with band energies, 3 runs (30 atoms, 36 k-points): from 14 s (bands at 11 k-points) to 50 s (bands at 62 k-points) on 16 vCPUs (AMD EPYC), summing to 82 s.", "r²SCAN+SOC single point with band energies, 4 runs (30 atoms, 36 k-points): from 68 s (bands at 135 k-points) to 4.2 min (bands at 136 k-points) on 16 vCPUs (Intel Xeon), summing to 7.8 min.", "BoltzTraP2, band interpolation and Boltzmann transport, 3 runs (30 atoms, 28 bands): from 29 s (305 irreducible k-points) to 42 s (597 irreducible k-points) on 4 vCPUs (Intel Xeon), summing to 1.8 min.", "Together these used 2.6 vCPU-hours."]}}